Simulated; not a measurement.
{"material": "amorphous SiO₂/largely crystalline HfO₂ with an oxide layer of V, at 10.9×10¹⁴ cations/cm²", "family": "thinner and thicker dipole layers between amorphous silica and largely crystalline hafnia", "design": {"dopant": "V", "codopant": null, "share": 50, "cations": 12}, "added_cations_1e14_per_cm2": {"V": 10.88}, "method": "Learned potentials made this structure. NEP89 quenched the two films, and PET-MAD relaxed them, and then, with every mass set to 25 u, melted the middle of the stack at 5000 K, held it at 3200 K for 4.5 ps, cooled it to 1400 K in 9 ps and then to 100 K, and relaxed it. r²SCAN at 500 eV (PAW, Γ point, dipole correction) then relaxed it for up to 12 steps, towards 0.12 eV/Å. Atoms tagged 0 stayed where the potentials put them, and those tagged 2 moved as one body. The undoped stacks' and crystalline oxides' values were calculated beforehand in the DFT code, with the same PAW files. A threshold shift is the vacuum step of a blank, which is the same stack with a layer of HfO₂, less this stack's. Each film's order is measured by the strongest Bragg peak of its outermost 12 cations, which is 1 in a perfect crystal. With only that many atoms, even a glass has a sizeable peak by chance. They are mostly atoms that are held during the melt, so either film can be less ordered nearer the layer. A cell counts only if a chain of bonds to oxygen joins the silica to the hafnia. By our own rule, a bond is within 1.25 times the sum of two covalent radii, or 3.1 Å for Ag, Cd, Hg, Tl, Pb, Bi and Po. This test wasn't applied to the blank's cells, or to those of the check against measurements. The blank's layer has as many cations as this one. What HSE06 adds to the blank is taken from a blank with eight.", "check_against_measurements": "At this dose the method failed its check. With La, Al and Y, mean shifts from the blank were 0.37 V off, where predicting no shift gives 0.29, though the three came out in the measured order. From the stack with no layer, which wasn't the check's zero, they were 0.20 V off. The measured values were interpolated or scaled from other doses, and the other elements and quantities are unchecked at this one. No measured shift was compared for V.", "limits": "There is no silicon channel, gate metal or fixed charge, and the layer was put at the interface by hand. The potentials have no explicit long-range electrostatics. PET-MAD's energies favour large dipoles more than r²SCAN's do, so it probably exaggerates differences between layers. The slab's free faces can set its gap. The melt's height is fixed by an assumed volume for each oxide, which the added thickness mostly repeats.", "zero_of_the_shifts": "The blank only adds HfO₂ to HfO₂, which should shift nothing, yet its vacuum step lies 0.41 ± 0.05 V from that of the stack with no layer, for an unknown cause. So the zero of these shifts is unsure by about that much, and those from the blank were mostly more negative than the measured ones.", "threshold_shift_of_all_cells_V": {"mean": -0.652, "standard_error": 0.079, "cells": 111, "mean_from_the_stack_with_no_layer": -0.259}, "r2SCAN": {"vacuum_step_hafnia_less_silica_eV": -0.966, "slab_gap_eV": 1.544, "highest_filled_state_shares": {"Si": 0.0, "O": 0.94, "Hf": 0.05, "V": 0.01}, "lowest_empty_state_shares": {"Si": 0.0, "O": 0.23, "Hf": 0.02, "V": 0.74}, "threshold_shift_V": -0.487, "largest_force_left_eV_per_angstrom": 0.119, "dopants": {"V": {"effective_coordination_number": 3.88, "oxygen_bond_angstrom": 1.728, "share_of_its_oxygens_on_Si": 0.1, "share_of_its_oxygens_on_Hf": 0.61}}, "strongest_Bragg_peak_of_the_outermost": {"Hf": 1.0, "Si": 0.68}, "fewest_bonds_to_cut_to_part_the_films": 3, "Si_O_Si_bridges": 46, "oxygens_on_one_Si": 4, "O_O_bonds": 0}, "structure_from_the_learned_potentials": {"cell_angstrom": [10.5, 10.5, 32.0], "elements": "Si O Si O O O O O O Si O O Si O O O Si O O O Si O O O Si O O O O O Si O Si Si Si Si Si Si O O O O O Si Si O O O Si O O Si O Si Si O O Si O Si O O O O Si O O O O O Si O O O O Hf O O O O Hf O O Hf O Hf Hf O O O O O Hf O Hf O Hf O Hf Hf Hf O Hf O Hf O Hf O Hf O O Hf O O Hf O Hf O O O O O O Hf Hf Hf Hf O O O O Hf O O O O O O O O O Hf O O O O O O O V O O O V O O V O O O O O O O V O O O V O V V O O O O V O V V O O V V O O", "tags": "110101100111101110000000111110101111000111001001001010011001101110010001122221121222121211112112111212122211222112112211121112211222222211112212111111111111111111111111111111111111111111", "positions_angstrom": [[8.48, 5.446, 11.398], [0.649, 10.036, 15.193], [9.562, 9.841, 6.639], [10.32, 8.113, 12.219], [8.583, 8.67, 6.031], [9.62, 4.472, 10.786], [2.478, 1.59, 12.545], [3.155, 3.699, 8.194], [9.185, 4.072, 5.934], [3.182, 5.623, 11.5], [2.68, 0.313, 10.154], [0.48, 0.019, 11.498], [7.964, 8.072, 9.774], [2.905, 9.26, 7.926], [3.973, 8.593, 10.334], [5.633, 3.476, 9.846], [2.742, 9.292, 9.531], [1.441, 1.63, 7.629], [7.373, 2.01, 6.113], [2.531, 6.176, 7.644], [7.741, 3.559, 6.565], [5.068, 5.57, 7.924], [2.299, 7.861, 5.703], [6.284, 1.317, 8.385], [2.085, 0.297, 11.687], [1.227, 3.06, 9.947], [9.286, 9.012, 9.946], [4.359, 4.611, 11.982], [7.109, 0.161, 12.329], [8.574, 0.166, 7.656], [6.765, 9.098, 12.286], [7.752, 3.458, 8.22], [3.866, 8.472, 11.971], [6.857, 2.575, 9.256], [5.674, 3.894, 11.426], [7.23, 1.721, 12.081], [7.122, 0.737, 7.128], [2.515, 6.272, 6.026], [0.587, 4.054, 7.649], [2.756, 9.536, 12.467], [5.784, 2.484, 12.226], [3.518, 5.81, 9.951], [2.121, 0.061, 5.725], [1.067, 1.28, 6.06], [9.264, 7.534, 13.308], [4.037, 5.784, 5.549], [10.129, 0.573, 5.726], [1.359, 8.544, 10.017], [3.575, 5.255, 8.478], [0.416, 9.106, 7.15], [7.023, 4.773, 11.629], [7.108, 8.424, 6.73], [8.97, 6.004, 12.846], [5.492, 5.781, 6.363], [1.964, 9.177, 6.6], [6.822, 8.645, 10.739], [5.254, 8.774, 12.739], [1.657, 3.068, 8.366], [7.347, 8.009, 8.289], [0.59, 3.941, 11.168], [8.342, 6.588, 10.267], [6.373, 9.893, 6.57], [3.352, 6.981, 12.324], [1.666, 5.095, 11.57], [0.088, 9.036, 10.917], [0.985, 2.749, 5.351], [1.237, 5.369, 5.478], [7.721, 2.045, 10.55], [6.233, 7.219, 6.097], [6.572, 4.59, 6.037], [0.334, 4.105, 6.048], [7.85, 8.332, 13.198], [2.523, 2.976, 21.876], [2.322, 8.194, 24.828], [0.559, 3.26, 26.643], [4.071, 7.08, 25.115], [5.817, 5.674, 24.629], [0.52, 1.417, 23.026], [4.769, 5.12, 20.885], [7.575, 0.453, 26.58], [5.558, 0.205, 22.616], [4.067, 3.264, 26.642], [0.566, 0.451, 26.586], [4.065, 1.829, 25.117], [1.158, 6.86, 17.994], [0.571, 7.077, 25.122], [9.035, 4.445, 22.548], [7.563, 3.263, 26.639], [9.247, 2.753, 21.5], [9.021, 7.057, 17.357], [3.675, 1.041, 20.537], [8.471, 9.981, 15.691], [9.314, 4.413, 26.216], [4.056, 6.167, 15.228], [2.391, 0.992, 22.33], [2.31, 0.417, 24.631], [9.46, 7.66, 22.052], [6.009, 8.715, 22.024], [0.291, 9.832, 19.588], [2.313, 4.412, 26.216], [2.523, 8.131, 22.041], [5.815, 2.945, 24.821], [7.21, 6.916, 18.376], [4.064, 5.704, 26.583], [0.561, 1.827, 25.114], [4.077, 8.512, 26.643], [6.03, 6.211, 22.291], [1.982, 6.107, 21.282], [5.816, 4.414, 26.21], [7.571, 8.513, 26.641], [5.822, 8.197, 24.82], [9.175, 0.797, 22.369], [0.455, 4.391, 23.131], [9.314, 5.673, 24.636], [2.247, 4.683, 22.669], [2.93, 3.93, 14.045], [9.324, 9.665, 26.212], [9.325, 8.195, 24.828], [7.956, 2.734, 16.246], [5.427, 8.629, 19.332], [7.035, 4.545, 22.433], [0.576, 8.51, 26.649], [9.516, 5.763, 21.138], [0.696, 5.918, 19.747], [2.837, 6.138, 17.046], [7.566, 1.829, 25.11], [5.824, 9.662, 26.212], [7.78, 6.969, 23.032], [1.104, 1.393, 19.573], [5.819, 0.42, 24.629], [7.562, 5.705, 26.588], [7.571, 7.08, 25.116], [4.068, 0.453, 26.585], [2.312, 2.941, 24.831], [9.32, 0.42, 24.625], [2.308, 5.669, 24.633], [0.69, 7.599, 23.016], [3.123, 8.188, 20.082], [4.026, 6.841, 22.93], [3.692, 9.711, 22.58], [0.565, 5.702, 26.593], [2.323, 9.662, 26.217], [7.372, 1.35, 22.992], [9.313, 2.947, 24.823], [1.101, 2.134, 14.983], [8.042, 2.396, 13.334], [9.822, 7.654, 14.842], [0.364, 3.171, 12.587], [6.178, 0.368, 20.561], [1.694, 2.726, 13.654], [3.666, 4.157, 16.622], [7.672, 4.847, 18.059], [8.01, 8.824, 19.187], [7.833, 9.677, 17.439], [6.084, 1.358, 14.941], [4.42, 0.168, 18.275], [4.916, 1.213, 19.506], [9.345, 2.616, 18.448], [9.866, 9.615, 17.676], [2.835, 5.112, 18.919], [9.452, 0.635, 20.33], [0.006, 7.892, 20.246], [7.081, 0.505, 17.863], [9.327, 4.837, 15.836], [8.788, 3.862, 17.32], [4.251, 1.629, 23.067], [8.618, 9.412, 21.952], [5.336, 5.807, 18.348], [6.622, 8.907, 20.407], [5.896, 4.053, 14.781], [10.299, 2.401, 19.91], [6.991, 2.628, 14.776], [3.657, 7.961, 17.354], [1.972, 9.725, 18.373], [10.318, 4.854, 17.966], [0.578, 3.88, 20.107], [9.998, 9.224, 15.881], [6.718, 8.378, 17.073], [3.467, 9.044, 18.632], [10.295, 6.051, 16.625], [6.975, 6.972, 20.468], [1.308, 5.955, 15.741], [4.481, 4.691, 19.306], [4.213, 4.525, 15.093], [4.992, 2.951, 19.115], [1.398, 9.861, 21.4]]}, "structure_after_r2SCAN": {"cell_angstrom": [10.5, 10.5, 32.0], "elements": "Si O Si O O O O O O Si O O Si O O O Si O O O Si O O O Si O O O O O Si O Si Si Si Si Si Si O O O O O Si Si O O O Si O O Si O Si Si O O Si O Si O O O O Si O O O O O Si O O O O Hf O O O O Hf O O Hf O Hf Hf O O O O O Hf O Hf O Hf O Hf Hf Hf O Hf O Hf O Hf O Hf O O Hf O O Hf O Hf O O O O O O Hf Hf Hf Hf O O O O Hf O O O O O O O O O Hf O O O O O O O V O O O V O O V O O O O O O O V O O O V O V V O O O O V O V V O O V V O O", "tags": "110101100111101110000000111110101111000111001001001010011001101110010001122221121222121211112112111212122211222112112211121112211222222211112212111111111111111111111111111111111111111111", "positions_angstrom": [[8.446, 5.371, 11.39], [0.553, 10.022, 15.053], [9.562, 9.841, 6.639], [10.338, 7.971, 12.169], [8.583, 8.67, 6.031], [9.595, 4.424, 10.75], [2.392, 1.445, 12.66], [3.155, 3.699, 8.194], [9.185, 4.072, 5.934], [3.143, 5.54, 11.508], [2.659, 0.243, 10.216], [0.448, -0.093, 11.525], [7.929, 8.011, 9.778], [2.905, 9.26, 7.926], [3.94, 8.517, 10.343], [5.628, 3.466, 9.833], [2.728, 9.247, 9.535], [1.441, 1.63, 7.629], [7.373, 2.01, 6.113], [2.531, 6.176, 7.644], [7.741, 3.559, 6.565], [5.068, 5.57, 7.924], [2.299, 7.861, 5.703], [6.284, 1.317, 8.385], [2.046, 0.184, 11.742], [1.216, 3.015, 9.938], [9.257, 8.934, 9.956], [4.337, 4.547, 11.99], [7.026, 0.085, 12.304], [8.574, 0.166, 7.656], [6.728, 9.015, 12.265], [7.752, 3.458, 8.22], [3.839, 8.369, 11.979], [6.857, 2.568, 9.253], [5.65, 3.831, 11.423], [7.173, 1.642, 12.064], [7.122, 0.737, 7.128], [2.515, 6.272, 6.026], [0.587, 4.054, 7.649], [2.729, 9.418, 12.495], [5.726, 2.397, 12.181], [3.484, 5.759, 9.965], [2.121, 0.061, 5.725], [1.067, 1.28, 6.06], [9.258, 7.445, 13.26], [4.037, 5.784, 5.549], [10.129, 0.573, 5.726], [1.338, 8.488, 9.977], [3.575, 5.255, 8.478], [0.416, 9.106, 7.15], [7.005, 4.687, 11.664], [7.108, 8.424, 6.73], [8.952, 5.911, 12.837], [5.492, 5.781, 6.363], [1.964, 9.177, 6.6], [6.77, 8.585, 10.716], [5.235, 8.643, 12.742], [1.657, 3.068, 8.366], [7.347, 8.009, 8.289], [0.552, 3.874, 11.153], [8.269, 6.516, 10.268], [6.373, 9.893, 6.57], [3.299, 6.894, 12.338], [1.63, 5.01, 11.589], [0.072, 8.943, 10.899], [0.985, 2.749, 5.351], [1.237, 5.369, 5.478], [7.699, 2.007, 10.551], [6.233, 7.219, 6.097], [6.572, 4.59, 6.037], [0.334, 4.105, 6.048], [7.864, 8.268, 13.128], [2.504, 2.735, 21.791], [2.28, 7.909, 24.735], [0.517, 2.975, 26.55], [4.029, 6.795, 25.022], [5.775, 5.388, 24.536], [0.483, 1.148, 22.927], [4.774, 4.911, 20.727], [7.533, 0.168, 26.487], [5.515, -0.032, 22.518], [4.025, 2.979, 26.548], [0.524, 0.166, 26.493], [4.023, 1.544, 25.023], [1.124, 6.658, 17.923], [0.529, 6.792, 25.028], [8.995, 4.213, 22.491], [7.521, 2.978, 26.546], [9.213, 2.517, 21.433], [8.996, 6.872, 17.271], [3.692, 0.822, 20.443], [8.412, 9.899, 15.607], [9.272, 4.128, 26.123], [4.003, 6.032, 15.137], [2.343, 0.747, 22.205], [2.268, 0.132, 24.538], [9.41, 7.414, 21.961], [5.966, 8.475, 21.938], [0.269, 9.602, 19.534], [2.271, 4.127, 26.123], [2.492, 7.876, 21.966], [5.773, 2.66, 24.728], [7.163, 6.749, 18.282], [4.022, 5.419, 26.489], [0.519, 1.542, 25.021], [4.036, 8.227, 26.55], [5.998, 5.915, 22.202], [1.967, 5.867, 21.176], [5.774, 4.129, 26.117], [7.529, 8.228, 26.548], [5.78, 7.912, 24.726], [9.133, 0.548, 22.268], [0.426, 4.137, 23.029], [9.272, 5.388, 24.542], [2.219, 4.44, 22.577], [2.846, 3.824, 13.985], [9.282, 9.38, 26.119], [9.283, 7.91, 24.734], [7.842, 2.597, 16.278], [5.442, 8.36, 19.222], [6.985, 4.26, 22.327], [0.534, 8.225, 26.555], [9.483, 5.517, 21.071], [0.649, 5.692, 19.687], [2.799, 5.962, 16.95], [7.524, 1.544, 25.017], [5.782, 9.377, 26.118], [7.746, 6.681, 22.934], [1.127, 1.158, 19.667], [5.777, 0.135, 24.536], [7.52, 5.42, 26.495], [7.529, 6.795, 25.022], [4.026, 0.168, 26.491], [2.27, 2.656, 24.738], [9.278, 0.135, 24.532], [2.266, 5.384, 24.54], [0.642, 7.322, 22.919], [3.12, 7.992, 20.011], [3.986, 6.543, 22.839], [3.648, 9.458, 22.474], [0.523, 5.417, 26.5], [2.281, 9.377, 26.123], [7.332, 1.084, 22.895], [9.271, 2.662, 24.73], [0.951, 2.145, 15.026], [7.976, 2.283, 13.336], [9.798, 7.584, 14.794], [0.293, 3.06, 12.54], [6.159, 0.105, 20.451], [1.579, 2.644, 13.672], [3.653, 3.999, 16.519], [7.729, 4.675, 18.118], [7.989, 8.616, 19.088], [7.798, 9.518, 17.357], [5.989, 1.248, 14.921], [4.415, -0.074, 18.178], [4.921, 0.985, 19.396], [9.385, 2.383, 18.394], [9.838, 9.45, 17.574], [2.841, 4.898, 18.803], [9.417, 0.4, 20.229], [-0.05, 7.652, 20.151], [7.034, 0.336, 17.807], [9.31, 4.636, 15.836], [8.792, 3.671, 17.327], [4.203, 1.364, 22.976], [8.555, 9.161, 21.833], [5.341, 5.597, 18.191], [6.61, 8.65, 20.339], [5.873, 3.942, 14.702], [10.299, 2.18, 19.884], [6.933, 2.497, 14.784], [3.609, 7.767, 17.269], [1.945, 9.542, 18.317], [10.339, 4.637, 17.912], [0.57, 3.665, 20.054], [9.951, 9.168, 15.775], [6.709, 8.224, 16.959], [3.443, 8.846, 18.556], [10.284, 5.881, 16.596], [6.993, 6.749, 20.391], [1.262, 5.855, 15.643], [4.484, 4.469, 19.153], [4.183, 4.394, 14.99], [4.991, 2.726, 18.988], [1.339, 9.575, 21.33]]}, "notes_on_the_results": {"note": "This is one small cell. Its step scatters from cell to cell by 0.6 to 1.2 V, depending on the layer, so only the mean of many is a prediction. A state's shares are as the DFT code divides it among the atoms, and another division would give other shares. In 27 of the 111 cells in the mean, cutting 3 bonds or fewer would part the two films. The other 84 have a mean shift of −0.61 ± 0.08 V."}, "run_times": ["melt and quench of 2 cells with the learned potential PET-MAD, 64 runs (186 atoms): 2,496 to 8,073 s each on 4 vCPUs (AMD EPYC, Intel Xeon).", "r²SCAN relaxation, 127 runs (186 atoms): 136 to 1,476 s each on 16 vCPUs (AMD EPYC, Intel Xeon).", "HSE06 single point, 4 runs (186 atoms): 783 to 1,793 s each on 16 vCPUs (AMD EPYC, Intel Xeon)."]}